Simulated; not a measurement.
{"formula": "CsHgAsO4", "space_group": "P2_1/m", "property": "relaxed structure and formation energy", "method": {"name": "r²SCAN", "program": "dft", "known_error": "On oxides and halides in our tests, it missed measured formation enthalpies by 0.07 eV per atom and volumes by 1% on average. Its competing phases and elements may have used any of our builds. Put on one zero, their energies agreed within 0.13 meV per atom in nine of ten, but about one magnetic run in fifty ended in another state."}, "notes": ["A learned potential took the relaxation's first steps, and DFT finished it. No distortion of lower symmetry was looked for, except any that an order of spins or orbitals brings, so the crystal may be unstable against one.", "The values with spin–orbit coupling rest on a further run, with no atom moved. All the others leave it out.", "The hull is built from a list of measured and predicted phases of these elements, in the same method. Most of those were relaxed by a learned potential and then loosely by DFT, which in a few left the potential's cell as it was.", "A label such as O1 counts that element's sites, in the structure's order.", "The gap in r²SCAN is typically 20 to 30% too narrow, by our tests."], "values": {"formation_energy_eV_per_atom": -1.311, "energy_above_hull_meV_per_atom": 15, "cohesive_energy_eV_per_atom": 3.51, "band_gap_eV": 2.18, "gap_is_direct": false, "least_direct_gap_eV": 2.23, "density_g_per_cm3": 5.85, "volume_Å3_per_atom": 19.15, "magnetic_order": "none", "formation_energy_with_spin_orbit_eV_per_atom": -1.306, "band_gap_with_spin_orbit_eV": 2.14, "least_direct_gap_with_spin_orbit_eV": 2.19, "dimensions_of_bonding": 3, "is_polar": false, "nearest_neighbours_Å": {"As–O": 1.67, "Hg–O": 2.2, "Cs–O": 3.03}, "neighbours": {"Cs": "9 O at 3.03 to 3.73 Å", "Hg": "6 O (5 at 2.20 to 2.44 and 1 at 2.87 Å)", "As": "4 O (1 at 1.67, 1 at 1.70 and 2 at 1.72 Å) [AsO₄ tetrahedron, angles 100 to 113°]", "O1": "1 As at 1.67 Å, 1 Hg at 2.87 Å and 4 Cs (1 at 3.06, 2 at 3.18 and 1 at 3.73 Å)", "O2": "1 As at 1.70 Å, 1 Hg at 2.20 Å (As–O–Hg 104°) and 1 Cs at 3.03 Å", "O3": "1 As at 1.72 Å, 2 Hg at 2.40 and 2.44 Å and 2 Cs at 3.33 and 3.40 Å"}, "shortest_distances_of_other_pairs_Å": {"Hg–As": 2.98, "Cs–As": 3.72, "Hg–Hg": 3.77, "Cs–Hg": 3.92}, "lowest_mixture_of_other_formulas": [{"formula": "Cs5As3O10", "space_group": "P2_12_12_1", "share_of_atoms": 0.514, "formation_energy_eV_per_atom": -1.785, "structure_is_by_analogy": true}, {"formula": "Hg3(AsO4)2", "space_group": "P2_1/c", "share_of_atoms": 0.371, "formation_energy_eV_per_atom": -0.946, "structure_is_from": "the Materials Project"}, {"formula": "HgO", "space_group": "Pnma", "share_of_atoms": 0.114, "formation_energy_eV_per_atom": -0.403, "structure_is_from": "the Materials Project"}], "energy_above_that_mixture_meV_per_atom": 4}, "structure": {"cell": {"a": 5.754, "b": 6.182, "c": 7.899, "beta": 107.44}, "sites": [["Cs", "2e", 0.1996, 0.25, 0.4309], ["Hg", "2e", 0.3043, 0.25, 0.9622], ["As", "2e", 0.7407, 0.25, 0.8331], ["O", "2e", 0.8667, 0.25, 0.6683], ["O", "2e", 0.9619, 0.25, 0.0324], ["O", "4f", 0.4557, 0.5373, 0.1781]], "relaxed_in": "r²SCAN", "before_relaxation": {"source": "a calculated one from the Alexandria database", "space_group": "P2_1/m", "cell": {"a": 5.88, "b": 6.369, "c": 7.99, "beta": 106.65}, "sites": [["Cs", "2e", 0.2017, 0.25, 0.4296], ["Hg", "2e", 0.3119, 0.25, 0.9627], ["As", "2e", 0.7467, 0.25, 0.83], ["O", "2e", 0.8616, 0.25, 0.6578], ["O", "2e", 0.9695, 0.25, 0.0274], ["O", "4f", 0.4502, 0.5406, 0.1763]]}}, "notes_on_the_results": {"notes": ["Through its 6 O, Hg shares edges with 2 Hg and 2 As, and corners with 2 As. Through its 4 O, As shares edges with 2 Hg, and corners with 2 Hg. That count leaves out Cs.", "The formation energy is relative to bcc Cs, solid Hg, black As (not its usual form) and O₂ molecules.", "The crystal lies 15 meV per atom above another structure of this formula, one built by analogy with a form of CsPbAsO₄, in space group P-1. That structure has a formation energy of −1.327 eV per atom and 19.7 Å³ per atom, and is listed with 14 atoms in its primitive cell. On its own mesh of k-points, that structure's gap is 2.4 eV in r²SCAN.", "No moments survive from a start with parallel spins.", "The band gap is indirect, from the zone-boundary point k = (0.5, 0, −0.5) to Γ. The least direct gap lies at Γ. Here k is in the reciprocal axes of the conventional cell."]}, "run_times": {"relaxation_and_ground_state": ["The learned potential PET-MAD, first guess at the structure, which DFT may not use (14 atoms): 10 s on 4 vCPUs (Intel Xeon).", "r²SCAN single point, 3 runs (14 atoms): from 7 s (24 k-points) to 32 s (36 k-points, spin-polarised) on 4 vCPUs (Intel Xeon), summing to 69 s.", "r²SCAN relaxation (14 atoms, 36 k-points, 6 steps): 6 s on 16 vCPUs (Intel Xeon).", "r²SCAN single point with band energies (14 atoms, 36 k-points, bands at 100 k-points): 14 s on 16 vCPUs (Intel Xeon).", "r²SCAN single point with band energies (14 atoms, 36 k-points, bands at 21 k-points): 18 s on 4 vCPUs (Intel Xeon).", "r²SCAN+SOC single point with band energies (14 atoms, 24 k-points, bands at 14 k-points): 20 s on 16 vCPUs (Intel Xeon).", "Together these used 17 vCPU-minutes."]}}